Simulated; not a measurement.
{"formula": "Y2Zn3Si", "space_group": "Pmm2", "property": "orbital make-up of the electronic states", "method": {"name": "r²SCAN, with Löwdin's projections of the states", "program": "our DFT code", "known_error": "In our tests on 61 crystals, our DFT code and VASP agreed within 0.05 eV on a centre and 1 point on a share nine times in ten, but another choice of orbitals often changes a share by 10 to 60% of itself, and typically moves a centre by 0.1 eV, or by 0.3 for an early metal's d and 0.7 for a metal's p."}, "notes": ["Our DFT code projects the states on free atoms' orbitals, made orthogonal by Löwdin's method, and our own script averages over energy, so counts and shares are approximate.", "A shell's centre is the mean energy of the middle 80% of its filled states, over all its element's atoms, and its marks are the means around their 10% and 90% points. Its count includes its share of the bonds, so a formally empty shell has one too.", "In our tests against measurement (in arXiv:1505.05245 and arXiv:2007.11150), r²SCAN put the d states of Zn and Cd 1.6 to 3.2 eV too high.", "Energies are from the Fermi level, and states are counted down to −17 eV. A shell may have gaps between its marks, so its centre is a mean and needn't be a level. Weight in a distant band can pull a mark far out, and the centre too.", "Densities of states are of both spins, and are converged to about 5%, except beside narrow peaks and in dips. Those at the Fermi level are averaged over about 0.1 eV, so beside a steep edge they take in its tail.", "The rest of the states lies in shells that aren't named, such as most elements' outer s, or in no orbital, as between the atoms. Most metals' empty p shells aren't projected on, so their neighbours' counts and shares take in part of that weight.", "The d shell of Y is wide enough to take in part of the neighbours' states, so its weight in the filled states and at the Fermi level can be too high."], "values": {"filled_shells": {"Y 4d": {"electrons_per_atom": 2.4, "centre_eV": -2.03, "lower_mark_eV": -6.4, "upper_mark_eV": -0.2}, "Zn 3d": {"electrons_per_atom": 9.9, "centre_eV": -7.44, "lower_mark_eV": -7.9, "upper_mark_eV": -7.0}, "Si 3p": {"electrons_per_atom": 3.6, "centre_eV": -2.68, "lower_mark_eV": -5.9, "upper_mark_eV": -0.8}}, "states_at_the_fermi_level_per_eV_per_atom": 0.53, "mean_states_per_eV_per_atom_in_ranges_from_the_fermi_level": {"−1.5 to 0 eV": 0.54, "−0.3 to 0 eV": 0.52, "0 to 0.3 eV": 0.61, "0 to 1.5 eV": 0.43}, "shares_at_the_fermi_level_percent": {"Y 4d": 68, "Si 3p": 4, "Zn 3d": 1, "the rest": 26}, "states_at_the_fermi_level_per_eV_per_atom_of_its_element": {"Y 4d": 1.09, "Zn 3d": 0.015, "Si 3p": 0.13}}, "structure": {"cell": {"a": 3.92, "b": 4.158, "c": 7.355}, "sites": [["Y", "1a", 0, 0, 0], ["Y", "1b", 0, 0.5, 0.4756], ["Zn", "1c", 0.5, 0, 0.3214], ["Zn", "1c", 0.5, 0, 0.6544], ["Zn", "1d", 0.5, 0.5, 0.8224], ["Si", "1d", 0.5, 0.5, 0.151]], "relaxed_in": "r²SCAN", "starting_structure": "a calculated one from the Alexandria database"}, "ground_state": {"method": "r²SCAN", "program": "our DFT code", "energy_above_hull_meV_per_atom": 28, "magnetic_order": "none"}, "notes_on_the_results": {"notes": ["Within 1.5 eV of the Fermi level the density of states, per eV and atom and averaged over about 0.1 eV, is highest (0.67) at −0.65 eV. It stays above half of that from −2.23 to +0.93 eV, which reaches beyond those 1.5 eV. Within 1.5 eV of the Fermi level it is lowest (0.18) at the upper end of that range."]}, "run_times": {"this_property": ["Our DFT code, r²SCAN single point with density of states (6 atoms, 405 k-points, 2,448-point k-mesh for the density of states): 29 s on 16 vCPUs (Intel Xeon)."]}}